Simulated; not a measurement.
{"formula": "Sr4MgTi3O12", "space_group": "Im-3m", "property": "relaxed structure and formation energy", "method": {"name": "r²SCAN", "program": "dft", "known_error": "On oxides and halides in our tests, it missed measured formation enthalpies by 0.07 eV per atom and volumes by 1% on average. Its competing phases and elements may have used any of our builds. Put on one zero, their energies agreed within 0.13 meV per atom in nine of ten, but about one magnetic run in fifty ended in another state."}, "notes": ["A learned potential took the relaxation's first steps, and DFT finished it. No distortion of lower symmetry was looked for, except any that an order of spins or orbitals brings, so the crystal may be unstable against one.", "The hull is built from a list of measured and predicted phases of these elements, in the same method. Most of those were relaxed by a learned potential and then loosely by DFT, which in a few left the potential's cell as it was.", "In our tests the cohesive energies of 22 transition metals missed by 0.4 eV per atom on average, and a compound carries its elements' errors in proportion.", "The states at the Fermi level are averaged over about 0.1 eV.", "A label such as O1 counts that element's sites, in the structure's order.", "The formation energy is relative to fcc Sr (ferromagnetic in r²SCAN, unlike the real metal; the moments lower that metal by about 8 meV per Sr atom), hcp Mg, ω-Ti (lower in r²SCAN than its usual form) and O₂ molecules.", "Our list of phases has no other structure of this formula, so none was compared.", "r²SCAN can give a metal moments that are too large, or that the real one lacks, and can choose the wrong order."], "caution": "Some of these results are doubtful; see the notes after them.", "structure": {"cell": {"a": 7.869}, "sites": [["Sr", "8c", 0.25, 0.25, 0.25], ["Mg", "2a", 0, 0, 0], ["Ti", "6b", 0, 0.5, 0.5], ["O", "12d", 0.25, 0, 0.5], ["O", "12e", 0.2584, 0, 0]], "relaxed_in": "r²SCAN", "before_relaxation": {"source": "a calculated one from the Alexandria database", "space_group": "Im-3m", "cell": {"a": 7.946}, "sites": [["Sr", "8c", 0.25, 0.25, 0.25], ["Mg", "2a", 0, 0, 0], ["Ti", "6b", 0, 0.5, 0.5], ["O", "12d", 0.25, 0, 0.5], ["O", "12e", 0.2588, 0, 0]]}}, "values": {"formation_energy_eV_per_atom": -3.121, "energy_above_hull_meV_per_atom": 81, "cohesive_energy_eV_per_atom": 5.97, "band_gap_eV": 0.0, "states_at_fermi_level_per_eV_per_atom": 0.36, "unenhanced_sommerfeld_coefficient_mJ_per_K2_per_mol_of_atoms": 0.85, "density_g_per_cm3": 4.84, "volume_Å3_per_atom": 12.18, "magnetic_order": "ferromagnetic", "kind_of_order_is_decided_in_this_method": false, "net_moment_μB_per_formula_unit": 2.0, "dimensions_of_bonding": 3, "is_polar": false, "nearest_neighbours_Å": {"Ti–O": 1.9, "Mg–O": 2.03, "Sr–O": 2.78}, "neighbours": {"Sr": "12 O at 2.78 Å [SrO₁₂ cuboctahedron]", "Mg": "6 O at 2.03 Å [MgO₆ octahedron]", "Ti": "6 O (2 at 1.90 and 4 at 1.97 Å) [TiO₆ octahedron]", "O1": "2 Ti at 1.97 Å (180° apart) and 4 Sr at 2.78 Å", "O2": "1 Ti at 1.90 Å, 1 Mg at 2.03 Å and 4 Sr at 2.78 Å"}, "shortest_distances_of_other_pairs_Å": {"Sr–Mg": 3.41, "Sr–Ti": 3.41, "Sr–Sr": 3.93, "Mg–Ti": 3.93, "Ti–Ti": 3.93}, "lowest_mixture_of_other_formulas": [{"formula": "SrTiO3", "space_group": "I4/mcm", "share_of_atoms": 0.75, "formation_energy_eV_per_atom": -3.454, "structure_is_from": "the Materials Project"}, {"formula": "SrO2", "space_group": "C2/c", "share_of_atoms": 0.15, "formation_energy_eV_per_atom": -2.097, "structure_is_from": "OQMD"}, {"formula": "MgO", "space_group": "Fm-3m", "share_of_atoms": 0.1, "formation_energy_eV_per_atom": -2.973, "structure_is_from": "the Materials Project"}], "energy_above_that_mixture_meV_per_atom": 81}, "notes_on_the_results": {"notes": ["Through its 12 O, Sr shares faces with 6 Sr, 2 Mg and 6 Ti, and corners with 12 Sr. Through its 6 O, Mg shares faces with 8 Sr, and corners with 6 Ti. Through its 6 O, Ti shares faces with 8 Sr, and corners with 2 Mg and 4 Ti (Ti–O–Ti 180°).", "The SrO₂ in the mixture lies 9 meV per atom below a measured form, which is in space group I4/mmm (COD 1010114).", "The magnetic order is undecided, since a rougher run with opposed spins, which are slight within the atomic spheres, ended near or below parallel spins and wasn't followed up.", "Its Fermi level lies about 0.4 eV below a gap of about 2.8 eV, with 2 holes between them for every 20 atoms. The crystal's carriers and moments are those of holes in its anions' p bands. A functional without exact exchange spreads such holes too far, and so can a hybrid on the same symmetric structure. A real crystal would probably trap them, on single anions or in bonds between two, and not be a magnetic metal."]}, "run_times": {"relaxation_and_ground_state": ["The learned potential PET-MAD, first guess at the structure, which DFT may not use (20 atoms): 16 s on 4 vCPUs (Intel Xeon).", "r²SCAN single point, 10 runs (20 atoms): from 11 s (32 k-points, spin-polarised) to 18 s (5×5×5 k-mesh, spin-polarised, light settings) on 4 vCPUs, summing to 2.3 min.", "r²SCAN single point, 3 runs (spin-polarised): from 11 s (40 atoms, 54 k-points, light settings) to 15 s (20 atoms, 8×8×8 k-mesh) on 16 vCPUs, summing to 39 s.", "r²SCAN relaxation (20 atoms, 6×6×6 k-mesh, spin-polarised, 4 steps): 13 s on 16 vCPUs (AMD EPYC).", "r²SCAN single point with band energies, 2 runs (20 atoms, 8×8×8 k-mesh, spin-polarised): 15 s (bands at 4 k-points) and 17 s (bands at 50 k-points) on 16 vCPUs (AMD EPYC).", "Together these used 33 vCPU-minutes."]}}